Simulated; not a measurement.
{"material": "amorphous Lu₀.₈Al₀.₂O₁.₅ on GaN", "family": "amorphous insulators on GaN and silicon carbide", "design": {"channel": "GaN", "host": "Lu", "guest": "Al", "share": 0.2, "nitrogen": 0}, "what": "one periodic stack of amorphous Lu₀.₈Al₀.₂O₁.₅ and GaN(0001), with two interfaces", "formula": "Al9Ga120Lu35H18N120O75", "method": "Quenched from the melt with the learned potential PET-MAD, and partly relaxed in r²SCAN with the channel's inner planes held. The barriers use this stack's line-up, HSE06 edges for the channel, and dielectric-dependent PBE0 edges for the vibrating glass. The channel is two mirrored halves, whose backs are capped with hydrogen and face each other across a gap.", "check_against_measurements": {"summary": "Barriers for holes were compared with 18 photoemission values from three groups, mostly of simple oxides on GaN. A change of insulator within one group's values was 0.63 eV off, against 1.03 eV for predicting no change, but among the metal oxides alone it was hardly better than predicting no change. Barriers for electrons failed the same check (1.6 eV off, no better than no change), and oxynitrides, the interface's own dipole and the other properties are unchecked.", "properties": {"barrier for holes": {"bar": "missed, with an error in a change of 0.63 eV, where 0.5 was allowed and predicting no change gives 1.03", "least_change_taken_as_resolved": "0.65 eV"}}, "failed": {"barrier for electrons": "an error in a change of 1.63 eV, against a bar of 0.50 and 1.60 for predicting no change"}}, "known_limit": "Against 12 measured cases on GaN and SiC, ten of this method's conduction edges were within about 0.8 eV, as often high as low. MgO's was about 3 eV too low, and that of an oxide of Al and Ti 1.5 eV too high. So a change in the barrier for electrons between insulators was no better than predicting none.", "caveats": ["By our own rule, a cell is partly crystallised if its cations' strongest Bragg peak is over half a perfect crystal's. Glassy ones have 0.15 to 0.4 of it, and some lie between.", "The hybrid's gaps of these glasses can miss those of real films by about 2 eV either way. Silica's is 9.9 eV against a measured 8.9 (Afanas'ev and Stesmans, 2000), and MgO's barriers on GaN are 2.3 eV for holes and 0.1 for electrons, against a measured 1.2 and 2.8 (Supardan and colleagues, 2019)."], "quench_ps": 13.8, "partly_crystallised": false, "strongest_bragg_peak_of_the_cations": 0.237, "barriers_ev": {"electrons": 1.476, "holes": 1.099}, "r2scan_gap_at_one_k_point_ev": 1.953, "largest_force_left_ev_angstrom": 0.149, "structure_from_learned_potential": {"lattice_angstrom": [[9.567, 5.524, 0.0], [-9.567, 5.524, 0.0], [0.0, 0.0, 44.995]], "sites_fractional": [["Ga", 0.0055, 0.501, 0.6236], ["Ga", 0.1657, 0.8329, 0.623], ["Ga", 0.0067, 0.0093, 0.6251], ["Ga", 0.1724, 0.3386, 0.6232], ["Ga", 0.3393, 0.673, 0.6212], ["Ga", 0.3369, 0.1673, 0.624], ["Ga", 0.5039, 0.5035, 0.6254], ["Ga", 0.671, 0.8362, 0.6227], ["Ga", 0.501, 0.0049, 0.6246], ["Ga", 0.6649, 0.336, 0.6218], ["Ga", 0.8364, 0.6767, 0.6239], ["Ga", 0.8325, 0.166, 0.6222], ["N", 0.1684, 0.6668, 0.6088], ["N", 0.3331, 0.9991, 0.6095], ["N", 0.1723, 0.1726, 0.6095], ["N", 0.3388, 0.5043, 0.6092], ["N", 0.5052, 0.8405, 0.6092], ["N", 0.4989, 0.3374, 0.609], ["N", 0.6675, 0.6672, 0.6094], ["N", 0.8385, 0.0021, 0.609], ["N", 0.6673, 0.1702, 0.6087], ["N", 0.8389, 0.5067, 0.611], ["N", 0.002, 0.8398, 0.6095], ["N", 0.0028, 0.3345, 0.6097], ["Ga", 0.1666, 0.6667, 0.5655], ["Ga", 0.3336, 1.0, 0.5661], ["Ga", 0.1673, 0.167, 0.5661], ["Ga", 0.3345, 0.5001, 0.5658], ["Ga", 0.5011, 0.835, 0.5657], ["Ga", 0.4991, 0.334, 0.5658], ["Ga", 0.6663, 0.666, 0.5659], ["Ga", 0.8346, 0.0, 0.5658], ["Ga", 0.6663, 0.1666, 0.5656], ["Ga", 0.8344, 0.5013, 0.5663], ["Ga", 0.0001, 0.8346, 0.5661], ["Ga", 0.0006, 0.3335, 0.5658], ["N", 0.0, 0.5, 0.5516], ["N", 0.1667, 0.8333, 0.5516], ["N", 0.0, 0.0, 0.5516], ["N", 0.1667, 0.3333, 0.5516], ["N", 0.3333, 0.6667, 0.5516], ["N", 0.3333, 0.1667, 0.5516], ["N", 0.5, 0.5, 0.5516], ["N", 0.6667, 0.8333, 0.5516], ["N", 0.5, 0.0, 0.5516], ["N", 0.6667, 0.3333, 0.5516], ["N", 0.8333, 0.6667, 0.5516], ["N", 0.8333, 0.1667, 0.5516], ["Ga", 0.0, 0.5, 0.5081], ["Ga", 0.1667, 0.8333, 0.5081], ["Ga", 0.0, 0.0, 0.5081], ["Ga", 0.1667, 0.3333, 0.5081], ["Ga", 0.3333, 0.6667, 0.5081], ["Ga", 0.3333, 0.1667, 0.5081], ["Ga", 0.5, 0.5, 0.5081], ["Ga", 0.6667, 0.8333, 0.5081], ["Ga", 0.5, 0.0, 0.5081], ["Ga", 0.6667, 0.3333, 0.5081], ["Ga", 0.8333, 0.6667, 0.5081], ["Ga", 0.8333, 0.1667, 0.5081], ["N", 0.1667, 0.6667, 0.4939], ["N", 0.3333, 1.0, 0.4939], ["N", 0.1667, 0.1667, 0.4939], ["N", 0.3333, 0.5, 0.4939], ["N", 0.5, 0.8333, 0.4939], ["N", 0.5, 0.3333, 0.4939], ["N", 0.6667, 0.6667, 0.4939], ["N", 0.8333, 1.0, 0.4939], ["N", 0.6667, 0.1667, 0.4939], ["N", 0.8333, 0.5, 0.4939], ["N", 0.0, 0.8333, 0.4939], ["N", 1.0, 0.3333, 0.4939], ["Ga", 0.1667, 0.6667, 0.4504], ["Ga", 0.3333, 1.0, 0.4504], ["Ga", 0.1667, 0.1667, 0.4504], ["Ga", 0.3333, 0.5, 0.4504], ["Ga", 0.5, 0.8333, 0.4504], ["Ga", 0.5, 0.3333, 0.4504], ["Ga", 0.6667, 0.6667, 0.4504], ["Ga", 0.8333, 1.0, 0.4504], ["Ga", 0.6667, 0.1667, 0.4504], ["Ga", 0.8333, 0.5, 0.4504], ["Ga", 0.0, 0.8333, 0.4504], ["Ga", 1.0, 0.3333, 0.4504], ["N", 0.0, 0.5, 0.4362], ["N", 0.1667, 0.8333, 0.4362], ["N", 0.0, 0.0, 0.4362], ["N", 0.1667, 0.3333, 0.4362], ["N", 0.3333, 0.6667, 0.4362], ["N", 0.3333, 0.1667, 0.4362], ["N", 0.5, 0.5, 0.4362], ["N", 0.6667, 0.8333, 0.4362], ["N", 0.5, 0.0, 0.4362], ["N", 0.6667, 0.3333, 0.4362], ["N", 0.8333, 0.6667, 0.4362], ["N", 0.8333, 0.1667, 0.4362], ["Ga", 0.0, 0.5, 0.3927], ["Ga", 0.1667, 0.8333, 0.3927], ["Ga", 0.0, 0.0, 0.3927], ["Ga", 0.1667, 0.3333, 0.3927], ["Ga", 0.3333, 0.6667, 0.3927], ["Ga", 0.3333, 0.1667, 0.3927], ["Ga", 0.5, 0.5, 0.3927], ["Ga", 0.6667, 0.8333, 0.3927], ["Ga", 0.5, 0.0, 0.3927], ["Ga", 0.6667, 0.3333, 0.3927], ["Ga", 0.8333, 0.6667, 0.3927], ["Ga", 0.8333, 0.1667, 0.3927], ["N", 0.1667, 0.6667, 0.3785], ["N", 0.3333, 1.0, 0.3785], ["N", 0.1667, 0.1667, 0.3785], ["N", 0.3333, 0.5, 0.3785], ["N", 0.5, 0.8333, 0.3785], ["N", 0.5, 0.3333, 0.3785], ["N", 0.6667, 0.6667, 0.3785], ["N", 0.8333, 1.0, 0.3785], ["N", 0.6667, 0.1667, 0.3785], ["N", 0.8333, 0.5, 0.3785], ["N", 0.0, 0.8333, 0.3785], ["N", 1.0, 0.3333, 0.3785], ["H", 0.3333, 1.0, 0.3558], ["H", 0.1667, 0.1667, 0.3558], ["H", 0.3333, 0.5, 0.3558], ["H", 0.5, 0.8333, 0.3558], ["H", 0.6667, 0.6667, 0.3558], ["H", 0.6667, 0.1667, 0.3558], ["H", 0.8333, 0.5, 0.3558], ["H", 0.0, 0.8333, 0.3558], ["H", 1.0, 0.3333, 0.3558], ["Ga", 0.0016, 0.4939, 0.9997], ["Ga", 0.1645, 0.826, 0.0008], ["Ga", 0.9983, 0.9979, 0.0045], ["Ga", 0.1695, 0.331, 0.9992], ["Ga", 0.3345, 0.6648, 0.0002], ["Ga", 0.3276, 0.1564, 0.0014], ["Ga", 0.5017, 0.4971, 0.0005], ["Ga", 0.6646, 0.8287, 0.0008], ["Ga", 0.4962, 0.9953, 0.002], ["Ga", 0.6654, 0.3308, 0.0009], ["Ga", 0.8359, 0.6626, 0.0011], ["Ga", 0.8327, 0.1591, 0.9999], ["N", 0.1661, 0.6614, 0.0145], ["N", 0.3277, 0.9919, 0.0156], ["N", 0.166, 0.1658, 0.0155], ["N", 0.3362, 0.4985, 0.0141], ["N", 0.5003, 0.8303, 0.015], ["N", 0.4962, 0.3274, 0.014], ["N", 0.6687, 0.663, 0.0141], ["N", 0.8287, 0.9948, 0.0158], ["N", 0.6678, 0.1648, 0.0138], ["N", 0.8349, 0.4952, 0.0146], ["N", 0.9999, 0.8288, 0.0149], ["N", 0.9995, 0.3269, 0.0131], ["Ga", 0.1668, 0.666, 0.0578], ["Ga", 0.3323, 0.9989, 0.0585], ["Ga", 0.1673, 0.1678, 0.0584], ["Ga", 0.3337, 0.4999, 0.0576], ["Ga", 0.5, 0.8327, 0.0581], ["Ga", 0.4995, 0.3327, 0.0578], ["Ga", 0.667, 0.6663, 0.0579], ["Ga", 0.8321, 0.9996, 0.0586], ["Ga", 0.6673, 0.1667, 0.0576], ["Ga", 0.834, 0.4993, 0.0579], ["Ga", 0.0003, 0.8322, 0.0584], ["Ga", 0.0001, 0.3325, 0.0573], ["N", 0.0, 0.5, 0.0719], ["N", 0.1667, 0.8333, 0.0719], ["N", 0.0, 0.0, 0.0719], ["N", 0.1667, 0.3333, 0.0719], ["N", 0.3333, 0.6667, 0.0719], ["N", 0.3333, 0.1667, 0.0719], ["N", 0.5, 0.5, 0.0719], ["N", 0.6667, 0.8333, 0.0719], ["N", 0.5, 0.0, 0.0719], ["N", 0.6667, 0.3333, 0.0719], ["N", 0.8333, 0.6667, 0.0719], ["N", 0.8333, 0.1667, 0.0719], ["Ga", 0.0, 0.5, 0.1154], ["Ga", 0.1667, 0.8333, 0.1154], ["Ga", 0.0, 0.0, 0.1154], ["Ga", 0.1667, 0.3333, 0.1154], ["Ga", 0.3333, 0.6667, 0.1154], ["Ga", 0.3333, 0.1667, 0.1154], ["Ga", 0.5, 0.5, 0.1154], ["Ga", 0.6667, 0.8333, 0.1154], ["Ga", 0.5, 0.0, 0.1154], ["Ga", 0.6667, 0.3333, 0.1154], ["Ga", 0.8333, 0.6667, 0.1154], ["Ga", 0.8333, 0.1667, 0.1154], ["N", 0.1667, 0.6667, 0.1297], ["N", 0.3333, 1.0, 0.1297], ["N", 0.1667, 0.1667, 0.1297], ["N", 0.3333, 0.5, 0.1297], ["N", 0.5, 0.8333, 0.1297], ["N", 0.5, 0.3333, 0.1297], ["N", 0.6667, 0.6667, 0.1297], ["N", 0.8333, 1.0, 0.1297], ["N", 0.6667, 0.1667, 0.1297], ["N", 0.8333, 0.5, 0.1297], ["N", 0.0, 0.8333, 0.1297], ["N", 1.0, 0.3333, 0.1297], ["Ga", 0.1667, 0.6667, 0.1732], ["Ga", 0.3333, 1.0, 0.1732], ["Ga", 0.1667, 0.1667, 0.1732], ["Ga", 0.3333, 0.5, 0.1732], ["Ga", 0.5, 0.8333, 0.1732], ["Ga", 0.5, 0.3333, 0.1732], ["Ga", 0.6667, 0.6667, 0.1732], ["Ga", 0.8333, 1.0, 0.1732], ["Ga", 0.6667, 0.1667, 0.1732], ["Ga", 0.8333, 0.5, 0.1732], ["Ga", 0.0, 0.8333, 0.1732], ["Ga", 1.0, 0.3333, 0.1732], ["N", 0.0, 0.5, 0.1874], ["N", 0.1667, 0.8333, 0.1874], ["N", 0.0, 0.0, 0.1874], ["N", 0.1667, 0.3333, 0.1874], ["N", 0.3333, 0.6667, 0.1874], ["N", 0.3333, 0.1667, 0.1874], ["N", 0.5, 0.5, 0.1874], ["N", 0.6667, 0.8333, 0.1874], ["N", 0.5, 0.0, 0.1874], ["N", 0.6667, 0.3333, 0.1874], ["N", 0.8333, 0.6667, 0.1874], ["N", 0.8333, 0.1667, 0.1874], ["Ga", 0.0, 0.5, 0.2309], ["Ga", 0.1667, 0.8333, 0.2309], ["Ga", 0.0, 0.0, 0.2309], ["Ga", 0.1667, 0.3333, 0.2309], ["Ga", 0.3333, 0.6667, 0.2309], ["Ga", 0.3333, 0.1667, 0.2309], ["Ga", 0.5, 0.5, 0.2309], ["Ga", 0.6667, 0.8333, 0.2309], ["Ga", 0.5, 0.0, 0.2309], ["Ga", 0.6667, 0.3333, 0.2309], ["Ga", 0.8333, 0.6667, 0.2309], ["Ga", 0.8333, 0.1667, 0.2309], ["N", 0.1667, 0.6667, 0.2451], ["N", 0.3333, 1.0, 0.2451], ["N", 0.1667, 0.1667, 0.2451], ["N", 0.3333, 0.5, 0.2451], ["N", 0.5, 0.8333, 0.2451], ["N", 0.5, 0.3333, 0.2451], ["N", 0.6667, 0.6667, 0.2451], ["N", 0.8333, 1.0, 0.2451], ["N", 0.6667, 0.1667, 0.2451], ["N", 0.8333, 0.5, 0.2451], ["N", 0.0, 0.8333, 0.2451], ["N", 1.0, 0.3333, 0.2451], ["H", 0.3333, 1.0, 0.2678], ["H", 0.1667, 0.1667, 0.2678], ["H", 0.3333, 0.5, 0.2678], ["H", 0.5, 0.8333, 0.2678], ["H", 0.6667, 0.6667, 0.2678], ["H", 0.6667, 0.1667, 0.2678], ["H", 0.8333, 0.5, 0.2678], ["H", 0.0, 0.8333, 0.2678], ["H", 1.0, 0.3333, 0.2678], ["O", 0.293, 0.1276, 0.9613], ["O", 0.948, 0.6078, 0.8395], ["O", 0.8046, 0.0973, 0.7246], ["Lu", 0.665, 0.835, 0.8156], ["Al", 0.8013, 0.6305, 0.8325], ["Lu", 0.1645, 0.4749, 0.927], ["O", 0.7305, 0.2588, 0.8977], ["O", 0.3783, 0.4241, 0.7718], ["Lu", 0.9385, 0.2844, 0.6949], ["O", 0.4852, 0.0436, 0.7308], ["O", 0.4876, 0.1065, 0.847], ["O", 0.4617, 0.2902, 0.8988], ["Al", 0.102, 0.6887, 0.7503], ["Al", 0.5051, 0.4102, 0.7499], ["O", 0.7471, 0.6989, 0.8043], ["O", 0.798, 0.9789, 0.8561], ["O", 0.8318, 0.6884, 0.6662], ["Lu", 0.1502, 0.0815, 0.8066], ["Lu", 0.35, 0.8614, 0.9295], ["O", 0.5323, 0.5062, 0.9581], ["O", 0.9619, 0.6261, 0.776], ["O", 0.0699, 0.2373, 0.8377], ["O", 0.8762, 0.9455, 0.9102], ["O", 0.2327, 0.9271, 0.9014], ["Lu", 0.2232, 0.2068, 0.6917], ["O", 0.6272, 0.3847, 0.7714], ["O", 0.0184, 0.5057, 0.9581], ["Al", 0.6811, 0.4967, 0.9434], ["Al", 0.3417, 0.5214, 0.6781], ["Lu", 0.2854, 0.9983, 0.7473], ["O", 0.6764, 0.8353, 0.6633], ["O", 0.0446, 0.0333, 0.6656], ["O", 0.8578, 0.8492, 0.7219], ["Lu", 0.5217, 0.4815, 0.8739], ["O", 0.1959, 0.3509, 0.9589], ["O", 0.6618, 0.3406, 0.9593], ["Lu", 0.6574, 0.1576, 0.9376], ["Lu", 0.023, 0.8646, 0.6914], ["Lu", 0.828, 0.502, 0.6826], ["O", 0.3377, 0.6652, 0.6625], ["O", 0.3635, 0.4785, 0.9074], ["O", 0.975, 0.9867, 0.9642], ["Lu", 0.02, 0.1106, 0.8771], ["Lu", 0.4482, 0.6526, 0.7534], ["Al", 0.8293, 0.9748, 0.9464], ["O", 0.5141, 0.8248, 0.7844], ["O", 0.6705, 0.4573, 0.8436], ["O", 0.7706, 0.3194, 0.7111], ["O", 0.8428, 0.6335, 0.9592], ["O", 0.8015, 0.9929, 0.784], ["O", 0.0676, 0.5335, 0.7306], ["O", 0.1374, 0.8025, 0.958], ["O", 0.5109, 0.0196, 0.6656], ["Lu", 0.653, 0.0833, 0.8664], ["Lu", 0.5227, 0.1921, 0.6924], ["O", 0.6448, 0.1302, 0.7964], ["O", 0.5948, 0.7208, 0.8887], ["Lu", 0.5402, 0.2645, 0.8118], ["O", 0.3435, 0.6763, 0.9597], ["O", 0.9592, 0.3741, 0.78], ["O", 0.6022, 0.5937, 0.7408], ["O", 0.1369, 0.7956, 0.663], ["Lu", 0.8243, 0.4215, 0.753], ["Lu", 0.8136, 0.4538, 0.8787], ["O", 0.1557, 0.805, 0.7209], ["Lu", 0.1092, 0.6121, 0.8093], ["Lu", 0.3316, 0.1234, 0.8722], ["Lu", 0.8399, 0.7243, 0.7608], ["Lu", 0.9682, 0.0514, 0.745], ["O", 0.1816, 0.1474, 0.9064], ["O", 0.4799, 0.0051, 0.9624], ["O", 0.8463, 0.749, 0.8634], ["O", 0.3104, 0.542, 0.716], ["O", 0.2371, 0.799, 0.7759], ["Lu", 0.1472, 0.4012, 0.7534], ["Lu", 0.887, 0.1952, 0.8052], ["Lu", 0.1839, 0.6682, 0.6894], ["O", 0.6742, 0.828, 0.9591], ["O", 0.3522, 0.1649, 0.6646], ["O", 0.3086, 0.6805, 0.9056], ["Lu", 0.1258, 0.9815, 0.9362], ["O", 0.0896, 0.2133, 0.7817], ["O", 0.1951, 0.3631, 0.665], ["O", 0.2426, 0.7864, 0.8403], ["O", 0.146, 0.04, 0.722], ["O", 0.363, 0.2824, 0.8366], ["O", 0.423, 0.2795, 0.7225], ["O", 0.115, 0.999, 0.8518], ["O", 0.0424, 0.3147, 0.8947], ["Lu", 0.412, 0.931, 0.8101], ["O", 0.9967, 0.6261, 0.9044], ["O", 0.3432, 0.0867, 0.7925], ["O", 0.0812, 0.2482, 0.7196], ["O", 0.4966, 0.5257, 0.6678], ["O", 0.4635, 0.5863, 0.838], ["Al", 0.9957, 0.64, 0.9431], ["O", 0.8422, 0.5934, 0.7241], ["Lu", 0.6327, 0.0047, 0.7554], ["Lu", 0.2926, 0.4216, 0.8154], ["Al", 0.7686, 0.8358, 0.8805], ["Lu", 0.4992, 0.6708, 0.9313], ["O", 0.0057, 0.4898, 0.6671], ["Lu", 0.3441, 0.3089, 0.9336], ["Lu", 0.0784, 0.7892, 0.8676], ["O", 0.5741, 0.8198, 0.7227], ["O", 0.0285, 0.9247, 0.7759], ["O", 0.6969, 0.5252, 0.9058], ["O", 0.2538, 0.5611, 0.7862], ["O", 0.8224, 0.1483, 0.6626], ["O", 0.5293, 0.8833, 0.8424], ["Al", 0.0359, 0.3577, 0.8578], ["Lu", 0.672, 0.6982, 0.6967], ["O", 0.8142, 0.1218, 0.9582], ["Lu", 0.6535, 0.9787, 0.6879], ["Lu", 0.3751, 0.6943, 0.8615], ["O", 0.651, 0.3531, 0.662], ["O", 0.5496, 0.98, 0.9069], ["O", 0.8632, 0.299, 0.8463], ["O", 0.1743, 0.5133, 0.845]]}, "structure_after_r2scan": {"lattice_angstrom": [[9.567, 5.524, 0.0], [-9.567, 5.524, 0.0], [0.0, 0.0, 44.995]], "sites_fractional": [["Ga", 0.0035, 0.5015, 0.6236], ["Ga", 0.1667, 0.835, 0.623], ["Ga", 0.0064, 0.0111, 0.6243], ["Ga", 0.1722, 0.3401, 0.623], ["Ga", 0.338, 0.6744, 0.6207], ["Ga", 0.3361, 0.1683, 0.6238], ["Ga", 0.5023, 0.5043, 0.6251], ["Ga", 0.6712, 0.8356, 0.6227], ["Ga", 0.5017, 0.007, 0.6247], ["Ga", 0.6645, 0.3365, 0.6221], ["Ga", 0.836, 0.6748, 0.6239], ["Ga", 0.8333, 0.168, 0.6222], ["N", 0.1668, 0.6677, 0.6086], ["N", 0.334, 0.0008, 0.6093], ["N", 0.1726, 0.1746, 0.609], ["N", 0.3385, 0.5061, 0.6088], ["N", 0.5059, 0.8419, 0.6093], ["N", 0.4989, 0.3386, 0.609], ["N", 0.6676, 0.667, 0.6093], ["N", 0.8372, 0.0029, 0.6088], ["N", 0.6677, 0.1716, 0.6087], ["N", 0.8377, 0.5062, 0.6103], ["N", 0.0013, 0.84, 0.6095], ["N", 0.0029, 0.336, 0.6095], ["Ga", 0.1662, 0.6666, 0.5656], ["Ga", 0.3338, 0.0002, 0.5661], ["Ga", 0.1676, 0.1676, 0.5661], ["Ga", 0.3344, 0.5003, 0.5658], ["Ga", 0.5014, 0.8355, 0.566], ["Ga", 0.4991, 0.3343, 0.566], ["Ga", 0.6664, 0.666, 0.5661], ["Ga", 0.8344, 0.0002, 0.5659], ["Ga", 0.6663, 0.1668, 0.5658], ["Ga", 0.8341, 0.5012, 0.5664], ["Ga", 0.9999, 0.8344, 0.5663], ["Ga", 0.0006, 0.3338, 0.566], ["N", 0.0, 0.5, 0.5516], ["N", 0.1667, 0.8333, 0.5516], ["N", 0.0, 0.0, 0.5516], ["N", 0.1667, 0.3333, 0.5516], ["N", 0.3333, 0.6667, 0.5516], ["N", 0.3333, 0.1667, 0.5516], ["N", 0.5, 0.5, 0.5516], ["N", 0.6667, 0.8333, 0.5516], ["N", 0.5, 0.0, 0.5516], ["N", 0.6667, 0.3333, 0.5516], ["N", 0.8333, 0.6667, 0.5516], ["N", 0.8333, 0.1667, 0.5516], ["Ga", 0.0, 0.5, 0.5081], ["Ga", 0.1667, 0.8333, 0.5081], ["Ga", 0.0, 0.0, 0.5081], ["Ga", 0.1667, 0.3333, 0.5081], ["Ga", 0.3333, 0.6667, 0.5081], ["Ga", 0.3333, 0.1667, 0.5081], ["Ga", 0.5, 0.5, 0.5081], ["Ga", 0.6667, 0.8333, 0.5081], ["Ga", 0.5, 0.0, 0.5081], ["Ga", 0.6667, 0.3333, 0.5081], ["Ga", 0.8333, 0.6667, 0.5081], ["Ga", 0.8333, 0.1667, 0.5081], ["N", 0.1667, 0.6667, 0.4939], ["N", 0.3333, 1.0, 0.4939], ["N", 0.1667, 0.1667, 0.4939], ["N", 0.3333, 0.5, 0.4939], ["N", 0.5, 0.8333, 0.4939], ["N", 0.5, 0.3333, 0.4939], ["N", 0.6667, 0.6667, 0.4939], ["N", 0.8333, 1.0, 0.4939], ["N", 0.6667, 0.1667, 0.4939], ["N", 0.8333, 0.5, 0.4939], ["N", 0.0, 0.8333, 0.4939], ["N", 1.0, 0.3333, 0.4939], ["Ga", 0.1667, 0.6667, 0.4504], ["Ga", 0.3333, 1.0, 0.4504], ["Ga", 0.1667, 0.1667, 0.4504], ["Ga", 0.3333, 0.5, 0.4504], ["Ga", 0.5, 0.8333, 0.4504], ["Ga", 0.5, 0.3333, 0.4504], ["Ga", 0.6667, 0.6667, 0.4504], ["Ga", 0.8333, 1.0, 0.4504], ["Ga", 0.6667, 0.1667, 0.4504], ["Ga", 0.8333, 0.5, 0.4504], ["Ga", 0.0, 0.8333, 0.4504], ["Ga", 1.0, 0.3333, 0.4504], ["N", 0.0, 0.5, 0.4362], ["N", 0.1667, 0.8333, 0.4362], ["N", 0.0, 0.0, 0.4362], ["N", 0.1667, 0.3333, 0.4362], ["N", 0.3333, 0.6667, 0.4362], ["N", 0.3333, 0.1667, 0.4362], ["N", 0.5, 0.5, 0.4362], ["N", 0.6667, 0.8333, 0.4362], ["N", 0.5, 0.0, 0.4362], ["N", 0.6667, 0.3333, 0.4362], ["N", 0.8333, 0.6667, 0.4362], ["N", 0.8333, 0.1667, 0.4362], ["Ga", 0.0, 0.5, 0.3927], ["Ga", 0.1667, 0.8333, 0.3927], ["Ga", 0.0, 0.0, 0.3927], ["Ga", 0.1667, 0.3333, 0.3927], ["Ga", 0.3333, 0.6667, 0.3927], ["Ga", 0.3333, 0.1667, 0.3927], ["Ga", 0.5, 0.5, 0.3927], ["Ga", 0.6667, 0.8333, 0.3927], ["Ga", 0.5, 0.0, 0.3927], ["Ga", 0.6667, 0.3333, 0.3927], ["Ga", 0.8333, 0.6667, 0.3927], ["Ga", 0.8333, 0.1667, 0.3927], ["N", 0.1667, 0.6667, 0.3785], ["N", 0.3333, 1.0, 0.3785], ["N", 0.1667, 0.1667, 0.3785], ["N", 0.3333, 0.5, 0.3785], ["N", 0.5, 0.8333, 0.3785], ["N", 0.5, 0.3333, 0.3785], ["N", 0.6667, 0.6667, 0.3785], ["N", 0.8333, 1.0, 0.3785], ["N", 0.6667, 0.1667, 0.3785], ["N", 0.8333, 0.5, 0.3785], ["N", 0.0, 0.8333, 0.3785], ["N", 1.0, 0.3333, 0.3785], ["H", 0.3333, 1.0, 0.3558], ["H", 0.1667, 0.1667, 0.3558], ["H", 0.3333, 0.5, 0.3558], ["H", 0.5, 0.8333, 0.3558], ["H", 0.6667, 0.6667, 0.3558], ["H", 0.6667, 0.1667, 0.3558], ["H", 0.8333, 0.5, 0.3558], ["H", 0.0, 0.8333, 0.3558], ["H", 1.0, 0.3333, 0.3558], ["Ga", 0.9994, 0.4934, 0.9993], ["Ga", 0.1625, 0.8251, 0.0002], ["Ga", 0.9961, 0.9971, 0.0037], ["Ga", 0.1672, 0.3307, 0.9987], ["Ga", 0.3326, 0.6649, 0.9997], ["Ga", 0.3256, 0.1556, 0.0009], ["Ga", 0.4991, 0.4959, 0.0003], ["Ga", 0.6623, 0.8276, 0.0008], ["Ga", 0.4938, 0.9948, 0.0016], ["Ga", 0.6638, 0.3307, 0.0005], ["Ga", 0.8337, 0.6625, 0.0007], ["Ga", 0.8304, 0.1584, 0.9996], ["N", 0.1642, 0.6609, 0.0143], ["N", 0.3254, 0.9911, 0.0155], ["N", 0.1638, 0.165, 0.0151], ["N", 0.3343, 0.4984, 0.014], ["N", 0.4987, 0.8303, 0.0149], ["N", 0.4944, 0.3266, 0.0139], ["N", 0.6667, 0.6621, 0.0141], ["N", 0.8273, 0.9944, 0.0157], ["N", 0.666, 0.1646, 0.0137], ["N", 0.8333, 0.4954, 0.0144], ["N", 0.9983, 0.8284, 0.0147], ["N", 0.9974, 0.3267, 0.0131], ["Ga", 0.1666, 0.6661, 0.0576], ["Ga", 0.3319, 0.9987, 0.0582], ["Ga", 0.1669, 0.1676, 0.058], ["Ga", 0.3335, 0.5, 0.0574], ["Ga", 0.4997, 0.8328, 0.0579], ["Ga", 0.4992, 0.3325, 0.0576], ["Ga", 0.6668, 0.6662, 0.0577], ["Ga", 0.832, 0.9996, 0.0584], ["Ga", 0.6671, 0.1667, 0.0574], ["Ga", 0.8338, 0.4993, 0.0577], ["Ga", 0.0001, 0.8323, 0.0581], ["Ga", 0.9999, 0.3325, 0.057], ["N", 0.0, 0.5, 0.0719], ["N", 0.1667, 0.8333, 0.0719], ["N", 0.0, 0.0, 0.0719], ["N", 0.1667, 0.3333, 0.0719], ["N", 0.3333, 0.6667, 0.0719], ["N", 0.3333, 0.1667, 0.0719], ["N", 0.5, 0.5, 0.0719], ["N", 0.6667, 0.8333, 0.0719], ["N", 0.5, 0.0, 0.0719], ["N", 0.6667, 0.3333, 0.0719], ["N", 0.8333, 0.6667, 0.0719], ["N", 0.8333, 0.1667, 0.0719], ["Ga", 0.0, 0.5, 0.1154], ["Ga", 0.1667, 0.8333, 0.1154], ["Ga", 0.0, 0.0, 0.1154], ["Ga", 0.1667, 0.3333, 0.1154], ["Ga", 0.3333, 0.6667, 0.1154], ["Ga", 0.3333, 0.1667, 0.1154], ["Ga", 0.5, 0.5, 0.1154], ["Ga", 0.6667, 0.8333, 0.1154], ["Ga", 0.5, 0.0, 0.1154], ["Ga", 0.6667, 0.3333, 0.1154], ["Ga", 0.8333, 0.6667, 0.1154], ["Ga", 0.8333, 0.1667, 0.1154], ["N", 0.1667, 0.6667, 0.1297], ["N", 0.3333, 1.0, 0.1297], ["N", 0.1667, 0.1667, 0.1297], ["N", 0.3333, 0.5, 0.1297], ["N", 0.5, 0.8333, 0.1297], ["N", 0.5, 0.3333, 0.1297], ["N", 0.6667, 0.6667, 0.1297], ["N", 0.8333, 1.0, 0.1297], ["N", 0.6667, 0.1667, 0.1297], ["N", 0.8333, 0.5, 0.1297], ["N", 0.0, 0.8333, 0.1297], ["N", 1.0, 0.3333, 0.1297], ["Ga", 0.1667, 0.6667, 0.1732], ["Ga", 0.3333, 1.0, 0.1732], ["Ga", 0.1667, 0.1667, 0.1732], ["Ga", 0.3333, 0.5, 0.1732], ["Ga", 0.5, 0.8333, 0.1732], ["Ga", 0.5, 0.3333, 0.1732], ["Ga", 0.6667, 0.6667, 0.1732], ["Ga", 0.8333, 1.0, 0.1732], ["Ga", 0.6667, 0.1667, 0.1732], ["Ga", 0.8333, 0.5, 0.1732], ["Ga", 0.0, 0.8333, 0.1732], ["Ga", 1.0, 0.3333, 0.1732], ["N", 0.0, 0.5, 0.1874], ["N", 0.1667, 0.8333, 0.1874], ["N", 0.0, 0.0, 0.1874], ["N", 0.1667, 0.3333, 0.1874], ["N", 0.3333, 0.6667, 0.1874], ["N", 0.3333, 0.1667, 0.1874], ["N", 0.5, 0.5, 0.1874], ["N", 0.6667, 0.8333, 0.1874], ["N", 0.5, 0.0, 0.1874], ["N", 0.6667, 0.3333, 0.1874], ["N", 0.8333, 0.6667, 0.1874], ["N", 0.8333, 0.1667, 0.1874], ["Ga", 0.0, 0.5, 0.2309], ["Ga", 0.1667, 0.8333, 0.2309], ["Ga", 0.0, 0.0, 0.2309], ["Ga", 0.1667, 0.3333, 0.2309], ["Ga", 0.3333, 0.6667, 0.2309], ["Ga", 0.3333, 0.1667, 0.2309], ["Ga", 0.5, 0.5, 0.2309], ["Ga", 0.6667, 0.8333, 0.2309], ["Ga", 0.5, 0.0, 0.2309], ["Ga", 0.6667, 0.3333, 0.2309], ["Ga", 0.8333, 0.6667, 0.2309], ["Ga", 0.8333, 0.1667, 0.2309], ["N", 0.1667, 0.6667, 0.2451], ["N", 0.3333, 1.0, 0.2451], ["N", 0.1667, 0.1667, 0.2451], ["N", 0.3333, 0.5, 0.2451], ["N", 0.5, 0.8333, 0.2451], ["N", 0.5, 0.3333, 0.2451], ["N", 0.6667, 0.6667, 0.2451], ["N", 0.8333, 1.0, 0.2451], ["N", 0.6667, 0.1667, 0.2451], ["N", 0.8333, 0.5, 0.2451], ["N", 0.0, 0.8333, 0.2451], ["N", 1.0, 0.3333, 0.2451], ["H", 0.3333, 1.0, 0.2678], ["H", 0.1667, 0.1667, 0.2678], ["H", 0.3333, 0.5, 0.2678], ["H", 0.5, 0.8333, 0.2678], ["H", 0.6667, 0.6667, 0.2678], ["H", 0.6667, 0.1667, 0.2678], ["H", 0.8333, 0.5, 0.2678], ["H", 0.0, 0.8333, 0.2678], ["H", 1.0, 0.3333, 0.2678], ["O", 0.2883, 0.1265, 0.961], ["O", 0.9308, 0.6048, 0.8388], ["O", 0.7985, 0.0963, 0.7238], ["Lu", 0.6522, 0.8405, 0.8144], ["Al", 0.785, 0.6295, 0.8322], ["Lu", 0.1548, 0.47, 0.9262], ["O", 0.7166, 0.2552, 0.8973], ["O", 0.3527, 0.4229, 0.7694], ["Lu", 0.9296, 0.2867, 0.6969], ["O", 0.4576, 0.0479, 0.7324], ["O", 0.4808, 0.1047, 0.8445], ["O", 0.4497, 0.2862, 0.8971], ["Al", 0.0692, 0.6682, 0.7492], ["Al", 0.4886, 0.4232, 0.7487], ["O", 0.7336, 0.7029, 0.8046], ["O", 0.7815, 0.9747, 0.8555], ["O", 0.8321, 0.6826, 0.666], ["Lu", 0.1337, 0.0809, 0.8068], ["Lu", 0.3425, 0.8585, 0.9288], ["O", 0.525, 0.5021, 0.958], ["O", 0.9307, 0.6119, 0.7746], ["O", 0.0579, 0.2323, 0.8375], ["O", 0.8593, 0.9428, 0.9096], ["O", 0.2244, 0.9237, 0.9005], ["Lu", 0.2218, 0.2132, 0.6916], ["O", 0.6003, 0.3949, 0.772], ["O", 0.0122, 0.5037, 0.9578], ["Al", 0.6748, 0.4953, 0.9433], ["Al", 0.3387, 0.5279, 0.678], ["Lu", 0.2513, 0.9774, 0.7488], ["O", 0.681, 0.8318, 0.6633], ["O", 0.0432, 0.0389, 0.6641], ["O", 0.8501, 0.8484, 0.7208], ["Lu", 0.5088, 0.4802, 0.8734], ["O", 0.1886, 0.348, 0.9586], ["O", 0.6584, 0.34, 0.959], ["Lu", 0.6512, 0.1547, 0.9374], ["Lu", 0.0173, 0.8689, 0.6895], ["Lu", 0.8213, 0.4956, 0.6854], ["O", 0.3328, 0.6689, 0.6616], ["O", 0.3523, 0.4753, 0.9075], ["O", 0.967, 0.98, 0.9635], ["Lu", 0.0073, 0.1045, 0.8768], ["Lu", 0.4318, 0.6697, 0.7525], ["Al", 0.8212, 0.9705, 0.9462], ["O", 0.5007, 0.8451, 0.7836], ["O", 0.655, 0.4552, 0.8429], ["O", 0.7483, 0.3067, 0.7133], ["O", 0.8367, 0.6321, 0.9589], ["O", 0.7864, 0.9981, 0.7835], ["O", 0.0393, 0.5186, 0.7279], ["O", 0.1319, 0.7994, 0.9576], ["O", 0.5157, 0.0259, 0.6655], ["Lu", 0.642, 0.0793, 0.8663], ["Lu", 0.5136, 0.1931, 0.6935], ["O", 0.6727, 0.1899, 0.7879], ["O", 0.5791, 0.7169, 0.8884], ["Lu", 0.5237, 0.2654, 0.8103], ["O", 0.34, 0.6776, 0.9593], ["O", 0.9642, 0.3911, 0.7812], ["O", 0.584, 0.6103, 0.7422], ["O", 0.1423, 0.8046, 0.6629], ["Lu", 0.7859, 0.3971, 0.7568], ["Lu", 0.7983, 0.4494, 0.8779], ["O", 0.1214, 0.7882, 0.7206], ["Lu", 0.0858, 0.5987, 0.8081], ["Lu", 0.322, 0.1195, 0.8707], ["Lu", 0.819, 0.7203, 0.7606], ["Lu", 0.9588, 0.0519, 0.7441], ["O", 0.1709, 0.1432, 0.9061], ["O", 0.4736, 0.0034, 0.9622], ["O", 0.8309, 0.7463, 0.8633], ["O", 0.2963, 0.5527, 0.7149], ["O", 0.2051, 0.781, 0.775], ["Lu", 0.1412, 0.4033, 0.7533], ["Lu", 0.8795, 0.2035, 0.8037], ["Lu", 0.1766, 0.6664, 0.6894], ["O", 0.6676, 0.8239, 0.9593], ["O", 0.3481, 0.1658, 0.664], ["O", 0.2916, 0.6752, 0.9051], ["Lu", 0.122, 0.9798, 0.9359], ["O", 0.0748, 0.2128, 0.781], ["O", 0.1968, 0.3681, 0.6643], ["O", 0.2232, 0.7777, 0.8402], ["O", 0.1394, 0.0416, 0.7211], ["O", 0.3473, 0.2772, 0.835], ["O", 0.4237, 0.3091, 0.7182], ["O", 0.1017, 0.9943, 0.8517], ["O", 0.0317, 0.3102, 0.8945], ["Lu", 0.3791, 0.9166, 0.8103], ["O", 0.982, 0.6209, 0.9041], ["O", 0.3243, 0.0772, 0.7929], ["O", 0.076, 0.2503, 0.7192], ["O", 0.4929, 0.5311, 0.667], ["O", 0.4501, 0.5836, 0.8376], ["Al", 0.9887, 0.6372, 0.9427], ["O", 0.7895, 0.5741, 0.7246], ["Lu", 0.6213, 0.021, 0.7535], ["Lu", 0.2805, 0.4219, 0.8148], ["Al", 0.7521, 0.8328, 0.88], ["Lu", 0.492, 0.6661, 0.9316], ["O", 0.0007, 0.4917, 0.6663], ["Lu", 0.336, 0.3051, 0.9327], ["Lu", 0.063, 0.7847, 0.8674], ["O", 0.555, 0.8338, 0.7222], ["O", 0.0196, 0.9252, 0.775], ["O", 0.6831, 0.5221, 0.9057], ["O", 0.2475, 0.5685, 0.7862], ["O", 0.8263, 0.1557, 0.6624], ["O", 0.5124, 0.8812, 0.8415], ["Al", 0.0237, 0.3523, 0.8577], ["Lu", 0.6696, 0.6867, 0.6969], ["O", 0.8086, 0.1187, 0.9581], ["Lu", 0.6559, 0.9773, 0.6864], ["Lu", 0.3596, 0.6901, 0.8611], ["O", 0.6509, 0.3527, 0.662], ["O", 0.5422, 0.976, 0.9068], ["O", 0.8514, 0.2955, 0.8462], ["O", 0.1596, 0.5073, 0.8442]]}, "definitions": "The barrier for holes is the channel's valence edge less the insulator's, and that for electrons is the insulator's conduction edge less the channel's. By our own rule, the glass's valence edge passes over one filled level for every 20 anions, which in oxides usually puts it 0.2 to 0.7 eV under the highest, and with nitrogen can put it further. Its conduction edge passes over up to as many empty levels that are spread over fewer than ten atoms.", "run_times": ["r²SCAN and HSE06 on the channel's crystal (4 atoms): 11 s on 16 vCPUs (Intel Xeon).", "melt, quench and vibrations of the glass with PET-MAD, 6 runs (100 atoms): 1,781 to 4,640 s each on 4 vCPUs (AMD EPYC).", "r²SCAN relaxation of the glass in the DFT code, 6 runs (100 atoms): 194 to 373 s each on 16 vCPUs (Intel Xeon).", "levels of the glass in the DFT code, once with HSE06 and twice with dielectric-dependent PBE0, 6 runs (100 atoms): 398 to 687 s each on 16 vCPUs (AMD EPYC, Intel Xeon).", "melt and quench of the insulator on the channel with PET-MAD, 10 runs (287 atoms): 598 to 5,746 s each on 16 vCPUs (AMD EPYC, Intel Xeon).", "r²SCAN relaxation of the stack in the DFT code, 10 runs (377 atoms): 467 to 1,659 s each on 16 vCPUs (AMD EPYC, Intel Xeon)."]}